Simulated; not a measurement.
{"formula": "Co2Ni8Ge", "space_group": "C2/m", "property": "magnetic ground state among collinear orders", "method": {"name": "r²SCAN", "program": "dft", "known_error": "On metals of V to Ni other than oxides and halides in our tests, it told rightly whether a magnet has a net moment or is an antiferromagnet in 82 of 96, made strong magnets' net moments 14% too large on average, and gave moments to 13 of 22 that have no magnetic order. Its competing phases and elements may have used any of our builds. Put on one zero, their energies agreed within 0.13 meV per atom in nine of ten, but about one magnetic run in fifty ended in another state."}, "notes": ["The moments are spins alone, and a site's is that within a sphere whose radius is about 0.4 of its atom's shortest bond.", "A label such as Ni1 counts that element's sites, in the structure's order.", "Moments that are too large can reverse the polarisation's sign, as they do in iron.", "r²SCAN puts the magnetic metals Cr, Fe and Co too low in energy beside many of their compounds, so one that has been made can seem unstable, most of all where that element is among its competing phases.", "In our tests r²SCAN made most magnetic metals' net moments too large, a few by over half. A weak moment can be several times too large, and even a large one may not be real."], "caution": "Some of these results are doubtful; see the notes after them.", "structure": {"cell": {"a": 12.67, "b": 3.524, "c": 5.469, "beta": 103.96}, "sites": [["Co", "4i", 0.2728, 0, 0.3675], ["Ni", "4i", 0.0912, 0, 0.4535], ["Ni", "4i", 0.1835, 0, 0.9105], ["Ni", "4i", 0.3617, 0, 0.8138], ["Ni", "4i", 0.4522, 0, 0.2747], ["Ge", "2a", 0, 0, 0]], "relaxed_in": "r²SCAN", "starting_structure": "a calculated one from the Alexandria database"}, "values": {"magnetic_order": "ferromagnetic", "kind_of_order_is_decided_in_this_method": true, "net_moment_μB_per_formula_unit": 8.26, "magnetisation_T": 0.81, "site_moments_μB": {"Co": 2.03, "Ni1": 0.65, "Ni2": 0.68, "Ni3": 0.61, "Ni4": 0.52}, "spin_polarisation_at_fermi_level_percent": -62, "list_of_orders": [{"order": "parallel spins", "energy_meV_per_magnetic_atom": 0}, {"order": "spins opposed in none of the Co–Co pairs at 2.44 Å, none of the Ni2–Ni2 pairs at 2.47 Å, none of the Co–Co pairs at 4.30 Å and half of the Ni2–Ni2 pairs at 4.98 Å", "energy_meV_per_magnetic_atom": 5.7}, {"order": "spins opposed in none of the Co–Co pairs at 2.44 Å, none of the Ni2–Ni2 pairs at 2.47 Å, none of the Co–Co pairs at 4.30 Å and all of the Ni2–Ni2 pairs at 4.98 Å", "energy_meV_per_magnetic_atom": 11.8}, {"order": "spins opposed in all of the Co–Co pairs at 2.44 Å, none of the Ni2–Ni2 pairs at 2.47 Å, none of the Co–Co pairs at 4.30 Å and none of the Ni2–Ni2 pairs at 4.98 Å", "energy_meV_per_magnetic_atom": 70}]}, "ground_state": {"method": "r²SCAN", "program": "dft", "energy_above_hull_meV_per_atom": 41}, "notes_on_the_results": {"notes": ["By their coarse meshes of k-points, the list's energies can be several meV off.", "The polarisation is averaged over about 0.1 eV, and is negative since it favours the minority spin.", "This is the lowest state found from 15 collinear starts. The list's distances and energies, per Co or Ni atom, are from rougher runs with fewer k-points, on the structure relaxed from parallel spins. With the two compared states relaxed and with the full k-points, the best other state of short period (spins opposed in none of the Co–Co pairs at 2.44 Å, none of Ni2–Ni2 at 2.47 Å, none of Co–Co at 4.30 Å and all of Ni2–Ni2 at 4.98 Å) lies 11.9 meV per Co or Ni atom higher. An order that turns over less often, as with two layers up and two down, or unevenly, as with one spin in four, lies closer to parallel spins, at +5.7 meV per Co or Ni atom with the full k-points, but isn't counted as the best other state. The list leaves out further states, from +27 up."]}}